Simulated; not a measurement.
{"formula": "RbVSe2", "space_group": "Fddd", "property": "orbital make-up of the electronic states", "method": {"name": "r²SCAN+rVV10, with Löwdin's projections of the states", "program": "our DFT code", "known_error": "In our tests on 61 crystals, our DFT code and VASP agreed within 0.05 eV on a centre and 1 point on a share nine times in ten, but another choice of orbitals often changes a share by 10 to 60% of itself, and typically moves a centre by 0.1 eV, or by 0.3 for an early metal's d and 0.7 for a metal's p."}, "notes": ["Our DFT code projects the states on free atoms' orbitals, made orthogonal by Löwdin's method, and our own script averages over energy, so counts and shares are approximate.", "A shell's centre is the mean energy of the middle 80% of its filled states, over all its element's atoms, and its marks are the means around their 10% and 90% points. Its count includes its share of the bonds, so a formally empty shell has one too.", "Energies are from the valence-band top, and states are counted down to −17 eV. A shell may have gaps between its marks, so its centre is a mean and needn't be a level. Weight in a distant band can pull a mark far out, and the centre too.", "The shares of the highest filled and the lowest empty state are means over any states that are degenerate with them. Those within 0.3 eV can differ, since a flatter band nearby can outweigh that state.", "The rest of the states lies in shells that aren't named, such as most elements' outer s, or in no orbital, as between the atoms. Most metals' empty p shells aren't projected on, so their neighbours' counts and shares take in part of that weight.", "These states are calculated without spin–orbit coupling, which would split Rb 4p and Se 4p.", "The remaining notes are on the crystal's structure and ground state.", "Without a U, the gap in r²SCAN+rVV10 of a compound with moments on an open d shell can be several times too narrow.", "r²SCAN+rVV10 can choose the wrong magnetic order, or give one to a crystal that really has none."], "caution": "The crystal's structure or ground state is in some doubt; see the notes after the results.", "values": {"filled_shells": {"Rb 4p": {"electrons_per_atom": 6.0, "centre_eV": -11.67, "lower_mark_eV": -11.8, "upper_mark_eV": -11.6}, "V 3d": {"electrons_per_atom": 3.8, "centre_eV": -1.98, "lower_mark_eV": -4.5, "upper_mark_eV": -0.1}, "Se 4p": {"electrons_per_atom": 4.8, "centre_eV": -3.06, "lower_mark_eV": -4.2, "upper_mark_eV": -2.0}}, "shares_within_0.3_eV_of_the_valence_band_top_percent": {"V 3d": 78, "Se 4p": 16, "the rest": 6}, "shares_within_0.3_eV_of_the_conduction_band_bottom_percent": {"V 3d": 69, "Se 4p": 26, "the rest": 5}, "shares_of_the_highest_filled_state_percent": {"V 3d": 71, "Se 4p": 26, "the rest": 3}, "shares_of_the_lowest_empty_state_percent": {"V 3d": 74, "Se 4p": 22, "the rest": 5}}, "structure": {"origin_choice": 2, "cell": {"a": 5.937, "b": 13.489, "c": 24.203}, "sites": [["Rb", "16g", 0.125, 0.125, 0.3023], ["V", "8a", 0.125, 0.125, 0.125], ["V", "8b", 0.125, 0.125, 0.625], ["Se", "32h", 0.1211, 0.2756, 0.429]], "relaxed_in": "r²SCAN+rVV10", "starting_structure": "a calculated one from the Materials Project"}, "ground_state": {"method": "r²SCAN+rVV10", "program": "our DFT code", "energy_above_hull_meV_per_atom": 64, "magnetic_order": "antiferromagnetic"}, "notes_on_the_results": {"notes": ["The highest energy at which Rb 4p holds most of the states is −11.49 eV, and the next band begins 6.60 eV above that.", "The remaining notes are on the crystal's structure and ground state.", "In its magnetic order, a distortion strains the crystal by up to 0.3% and shifts atoms by up to 0.09 Å, which is averaged out in the structure that is given."]}, "run_times": {"this_property": ["Our DFT code, r²SCAN+rVV10 single point with density of states (32 atoms, 36 k-points, 240-point k-mesh for the density of states, spin-polarised): 6.9 min on 16 vCPUs (AMD EPYC)."]}}